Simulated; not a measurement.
{"formula": "Ca3Cu4Al2", "space_group": "C2/m", "property": "orbital make-up of the electronic states", "method": {"name": "r²SCAN, with Löwdin's projections of the states", "program": "our DFT code", "known_error": "In our tests on 61 crystals, our DFT code and VASP agreed within 0.05 eV on a centre and 1 point on a share nine times in ten, but another choice of orbitals often changes a share by 10 to 60% of itself, and typically moves a centre by 0.1 eV, or by 0.3 for an early metal's d and 0.7 for a metal's p."}, "notes": ["Our DFT code projects the states on free atoms' orbitals, made orthogonal by Löwdin's method, and our own script averages over energy, so counts and shares are approximate.", "A shell's centre is the mean energy of the middle 80% of its filled states, over all its element's atoms, and its marks are the means around their 10% and 90% points. Its count includes its share of the bonds, so a formally empty shell has one too.", "Energies are from the Fermi level, and states are counted down to −12 eV, or −17 for Al 3p. A shell may have gaps between its marks, so its centre is a mean and needn't be a level. Weight in a distant band can pull a mark far out, and the centre too.", "Densities of states are of both spins, and are converged to about 5%, except beside narrow peaks and in dips. Those at the Fermi level are averaged over about 0.1 eV, so beside a steep edge they take in its tail.", "The rest of the states lies in shells that aren't named, such as most elements' outer s, or in no orbital, as between the atoms. Most metals' empty p shells aren't projected on, so their neighbours' counts and shares take in part of that weight.", "The empty d shell of Ca is projected on for the shares, and not for the counts.", "The d shell of Ca is wide enough to take in part of the neighbours' states, so its weight at the Fermi level can be too high."], "structure": {"cell": {"a": 10.531, "b": 4.254, "c": 8.285, "beta": 101.15}, "sites": [["Ca", "2a", 0, 0, 0], ["Ca", "4i", 0.3753, 0, 0.6173], ["Cu", "4i", 0.0852, 0, 0.6382], ["Cu", "4i", 0.2529, 0, 0.9168], ["Al", "4i", 0.3233, 0, 0.2173]], "relaxed_in": "r²SCAN", "starting_structure": "a calculated one from the Alexandria database"}, "values": {"filled_shells": {"Cu 3d": {"electrons_per_atom": 9.8, "centre_eV": -3.22, "lower_mark_eV": -4.0, "upper_mark_eV": -2.5}, "Al 3p": {"electrons_per_atom": 3.2, "centre_eV": -2.23, "lower_mark_eV": -5.0, "upper_mark_eV": -0.3}}, "states_at_the_fermi_level_per_eV_per_atom": 0.48, "mean_states_per_eV_per_atom_in_ranges_from_the_fermi_level": {"−1.5 to 0 eV": 0.45, "−0.3 to 0 eV": 0.53, "0 to 0.3 eV": 0.35, "0 to 1.5 eV": 0.49}, "shares_at_the_fermi_level_percent": {"Al 3p": 39, "Ca 3d": 29, "Cu 3d": 10, "the rest": 22}, "states_at_the_fermi_level_per_eV_per_atom_of_its_element": {"Ca 3d": 0.41, "Cu 3d": 0.11, "Al 3p": 0.85}}, "ground_state": {"method": "r²SCAN", "program": "our DFT code", "energy_above_hull_meV_per_atom": 0, "magnetic_order": "none"}, "notes_on_the_results": {"notes": ["Within 1.5 eV of the Fermi level the density of states, per eV and atom and averaged over about 0.1 eV, is highest (0.67) at +1.20 eV. Within 1.5 eV of the Fermi level it is lowest (0.32) at +0.25 eV."]}, "run_times": {"this_property": ["Our DFT code, r²SCAN single point with density of states, 2 runs (9 atoms, 405 k-points, 2,312-point k-mesh for the density of states): 38 to 43 s each on 16 vCPUs (AMD EPYC).", "Of these, the runs added for the analysis of the shells (methods run: r²SCAN) used 10 vCPU-minutes.", "Of these, the runs added for the analysis of the Fermi level (methods run: r²SCAN) used 11 vCPU-minutes.", "A calculation may also rest on runs that weren't added for it."]}}